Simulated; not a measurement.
{"formula": "Li2CrTiO4", "space_group": "Pnma", "property": "Bader charges", "method": {"name": "r²SCAN+U (U = 1 eV on Cr and 1.4 eV on Ti), with Bader's analysis of the density", "program": "our DFT code", "known_error": "In our tests on over 100 crystals, our DFT code's and VASP's mean charges of an element differed by 0.01 e in the median, and by about 0.3 e at most, in perchlorates, where our DFT code's match a calculation with all the electrons."}, "notes": ["A Bader charge is not an oxidation state: in a salt it's usually smaller, and in an alloy it also counts how the atoms share the space.", "Our own script averages the atoms' charges, and gives any maximum of the density on a bond between two like atoms of a non-metal or metalloid to those atoms.", "The remaining notes are on the crystal's structure and ground state.", "In our tests on oxides, the gap in r²SCAN with a U missed measured ones by 0.5 eV on average, and was about as often too wide as too narrow.", "r²SCAN+U can choose the wrong magnetic order, or give one to a crystal that really has none.", "With a U, an order of the d orbitals can distort a crystal far more than it really does."], "caution": "The crystal's structure or ground state is in some doubt; see the notes after the results.", "structure": {"cell": {"a": 5.882, "b": 5.93, "c": 8.338}, "sites": [["Li", "4a", 0, 0, 0], ["Li", "4c", 0.2469, 0.25, 0.2436], ["Cr", "4c", 0.2515, 0.25, 0.7549], ["Ti", "4b", 0, 0, 0.5], ["O", "4c", 0.231, 0.25, 0.5103], ["O", "4c", 0.2561, 0.25, 0.9928], ["O", "8d", 0.0016, 0.0194, 0.7472]], "relaxed_in": "r²SCAN+U (U = 1 eV on Cr and 1.4 eV on Ti)", "starting_structure": "a calculated one from the Materials Project"}, "values": {"mean_charges_e": {"Li": 0.91, "Cr": 1.79, "Ti": 2.01, "O": -1.4}, "mean_basin_volumes_Å3": {"Li": 3.0, "Cr": 7.6, "Ti": 7.8, "O": 12.8}}, "ground_state": {"method": "r²SCAN+U", "program": "our DFT code", "energy_above_hull_meV_per_atom": 37, "magnetic_order": "ferrimagnetic"}, "notes_on_the_results": {"notes": ["The remaining notes are on the crystal's structure and ground state.", "The crystal's relaxation began in space group Imma with 16 atoms in the primitive cell, and didn't keep that symmetry.", "The lowest calculated mixture of competing phases rests on the fitted energy of Cr, with which that metal's compounds are usually off by 0.1 eV for each of its atoms, and seldom by over 0.3. Alloys and other metal-rich compounds of Cr are left out in r²SCAN+U, and one of them might lower the mixture.", "In rougher runs, whose k-points may differ, another magnetic order lies only 1.9 meV per Cr or Ti atom above the one that is given, and has a gap in r²SCAN+U that is about 0.5 eV wider."]}, "run_times": {"this_property": ["Our DFT code, r²SCAN+U single point with Bader charges (64 atoms, 96 k-points, spin-polarised): 79 s on 16 vCPUs (AMD EPYC)."]}}